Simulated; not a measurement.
{"formula": "MgSiAsP", "space_group": "Cc", "property": "vacancy", "of": {"defect": "P vacancy", "charge": 0}, "method": {"name": "r²SCAN supercell, relaxed in a fixed cell", "program": "dft", "known_error": "In 25 pure metals the vacancy's energy was 0.3 eV from the measured one on average and up to 1.1 eV off, and five vacancies other than O's in compounds with a gap were 0.2 to 1.1 eV too low; no alloy or metallic compound was checked, and of magnetic compounds only two oxides, whose O vacancies were 0.3 and 0.9 eV too high."}, "notes": ["It is in a supercell of 64 atoms that repeats every 11.6 Å.", "In the compound the chemical potential of P is at most its element's, and wherever it is lower, the vacancy costs less by as much.", "Only the neutral defect was calculated, though in a crystal with a gap a charged one may cost less.", "The remaining notes are on the crystal's structure and ground state.", "The gap in r²SCAN is typically 20 to 30% too narrow, by our tests."], "structure": {"cell": {"a": 8.232, "b": 8.232, "c": 6.594, "beta": 127.78}, "sites": [["Mg", "4a", 0, 0.1317, 0], ["Si", "4a", 0.0118, 0.3802, 0.4996], ["As", "4a", 0.1519, 0.1429, 0.7494], ["P", "4a", 0.1127, 0.3969, 0.2502]], "relaxed_in": "r²SCAN", "starting_structure": "a calculated one from the Open Quantum Materials Database"}, "values": {"formation_energy_with_its_atom_put_in_its_element_eV": 3.26, "the_same_with_no_atom_moved_eV": 3.55, "element_as": "black P (space group Cmce; measured enthalpies usually start from red P or else from white P, which lies higher)", "change_of_net_moment_muB": 1.0}, "ground_state": {"method": "r²SCAN", "program": "dft", "energy_above_hull_meV_per_atom": 2, "magnetic_order": "none"}, "notes_on_the_results": {"notes": ["Relaxing moves the nearest atoms: 2 Si by 0.11 Å inwards; 2 Mg by 0.26 Å inwards on average. The distances that shorten by 0.4 Å or more, to under 3.6 Å, are 2 Mg–Si from 3.86 to 3.42 Å.", "The crystal's gap in r²SCAN is 1.53 eV, and the vacancy leaves 1.0 electrons in it, about 0.5 eV above the valence band, and 1.0 empty states in it, about 1.1 eV above the valence band.", "A learned potential (PET-OMat) gave DFT its first guess, and found no other low minimum by pushing the atoms around this vacancy. From the undistorted crystal, DFT reached the same energy."]}, "run_times": {"this_property": ["The learned potential PET-OMat, relaxations of a supercell with a vacancy (63 atoms, 1 defect position): 50 s on 16 vCPUs (Intel Xeon).", "r²SCAN relaxation in a fixed cell, 5 runs (9 k-points): from 40 s (63 atoms, 5 steps) to 88 s (63 atoms, spin-polarised, 4 steps) on 16 vCPUs (AMD EPYC), summing to 5.6 min.", "r²SCAN single point, 6 runs (63 atoms, spin-polarised): from 47 s (9 k-points) to 76 s (12 k-points) on 16 vCPUs (AMD EPYC), summing to 6.1 min.", "r²SCAN single point, 2 runs (8 atoms): 8 s (72 k-points) and 12 s (96 k-points) on 4 vCPUs (AMD EPYC).", "Together these used 3.4 vCPU-hours.", "Its runs, timed or not, include those on the perfect crystal, but not any shared ones behind its element's energy."]}}